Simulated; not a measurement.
{"film": "amorphous In–Ga oxide (In:Ga = 3:1)", "defect": "an oxygen vacancy", "series": "Oxygen vacancies in amorphous In–Ga oxide (In:Ga = 3:1), from site to site", "method": "Plane-wave PAW DFT in our DFT code, at the one k-point (¼, ¼, ¼) and at the film's own fixed lattice. r²SCAN found the structures, with the middle of a smooth cutoff at 330 eV in the searches and then at 540 eV. HSE06, DD-PBE0 and HISS are single points at those structures, at 510 eV. DD-PBE0 has 1/ε∞ = 0.255 of exact exchange, by the film's calculated ε∞, and HISS is a double range-separated hybrid. An even number of electrons was relaxed without spin, and then tested for a lower magnetic state in r²SCAN, but in the hybrids only at saddles with a narrow gap. \"HSE06, relaxed\" is no single point, but has each structure converged again in HSE06. At each charge DFT relaxed starting structures about the site, and for a full shell that stayed there a learned potential proposed more. The lowest form at the site was taken, which needn't be the lowest in the cell. Where hops were searched, it then settled, step by step, into any lower minimum that it reaches with its electrons kept, either over less than 0.2 eV or, if that minimum is no hop away, by a way no higher than its lowest hop. Values are for the settled form unless they say otherwise. A vacancy lies at that O site of the perfect film which is left over when all O are matched to those by the least movement, so it can move while trapped electrons stay on some of the same metals. An ionised one often settles at another site, and its main level then includes that move. Annealing, which wasn't done, would let an ionised one find lower sites and the glass close up further about it, and so raise its levels. A formation energy has the Fermi level at the conduction edge, counts O from ½O₂ and H from ½H₂ at rest, and has Kumagai and Oba's correction for a charge's images. A level (q/q′) is the Fermi level at which those charges tie. Levels are counted from the same method's conduction edge in the perfect cell, with its atoms at rest, so a negative one is in the gap and a positive one in the band. That edge is at Γ, from a 2×2×2 mesh. Electrons that spread over more than a quarter of the atoms are the band's, and give no value. Atoms' shares and charges, lengths and harmonic wavenumbers are r²SCAN's. A free energy adds the ideal gas and three modes for each atom that comes or goes, and no other change in the film's vibrations or edges. To see whether the glass itself had relaxed, each full shell's form was undone, with any missing O put back in the best of up to 25 holes. A form one hop away wasn't, and may include such a gain. It's the end of one of the lowest few hops, and others may end lower. In, Ga and Zn count as bonded to O within 2.65, 2.35 and 2.5 Å, and to H within 2.45, 2.2 and 2.25. A bond to O is broken or made if it passes that by 0.15 Å on both sides. Coordinates are in Å from the O, the vacant site, the H or the middle of two H.", "film's_making": "The film is modelled by 8 cubic, periodic and stoichiometric cells of 180 atoms, with no surface and no hydrogen of their own. A learned potential cooled each from a melt, at 10 K/ps from 1,900 to 700 K, at no pressure. r²SCAN relaxed the cells to zero pressure, though a cube keeps a shear stress of about 1 GPa, and aged them: it put a vacancy (neutral, and +2) or a proton at each O, or a hydride beside each metal atom, relaxed, undid that and relaxed again, and kept any form that was over 0.04 eV lower with no O–O or metal–metal bond. A wider search can still find lower ones. A sputtered or ALD film isn't made so, and its structure may differ.", "known_errors": "At 34 sites r²SCAN's search was repeated with twice the effort and another seed. Of their 60 forms, 49 kept their energy within 0.05 eV. Seven came out lower, by up to 0.4 eV (about 30% of r²SCAN's gap), and four higher, by up to 0.75. Forms in five compositions were relaxed again in cells eight times as large, in r²SCAN at the lower cutoff and with no new search. Some bare vacancies then gave their electrons to the band, and fell by 0.4 to 1.5 eV (30% of r²SCAN's gap or more), so the small cell can hold forms that a film wouldn't. They were all three neutral ones whose filled level lay within 0.3 eV of the conduction edge, three of 13 from there to 0.7, and seven of nine at +1 within 0.6, but none of 13 deeper forms. With electrons kept at the defect, 39 levels moved by 0.05 eV (root mean square; 4% of that gap), and 81 formation energies by 0.06, but 20 others, in which more than five atoms move over 0.5 Å, by 0.18 (15%). At the same structures, 16 r²SCAN levels differed in VASP by 0.04 eV, and 40 formation energies by 0.07 (root mean squares; 3 and 5% of the gap). From each method's conduction edge, 29 levels lay on average 0.57 eV higher in r²SCAN than in the RPA with G₀W₀'s edge, and 0.40 higher in HSE06 (19 and 14% of G₀W₀'s gap). DD-PBE0's and HISS's differed from the RPA's by 2 and 5% of it (root mean squares), though their gaps are 17% wider. Where the ionised vacancy barely stays at its site, how far it settles depends on the search. ", "lab_check": "We found no measured thermodynamic level or formation energy of this defect in an amorphous film, so those and their trends with composition are unchecked. In crystalline ZnO, each method makes the vacancy deep, with no stable +1 charge, as is observed. Its filled level's depth there was 32% (1.0 eV) less than its absorption peak's energy in HSE06, which misses our bar of 0.8 eV, and 9 to 11% less in DD-PBE0 and HISS. With no bar set, 53 neutral vacancies' filled levels in amorphous InGaZnO₄ were compared with the mean optical depths of states in two sorts of transistor, which were put down to vacancies only by comparison with DFT. On average HSE06's were 17 and 31% too shallow, DD-PBE0's 36 and 13% too deep, and HISS's within 15%. HSE06's gap of amorphous InGaZnO₄ is 21% under measured ones, and DD-PBE0's and HISS's are 8 to 9% over.", "cell": {"atoms": "In54 Ga18 O108", "side_Å": 13.36, "film's_density_g/cm³": 6.51}, "site": "cell 2, site 74 (In4), an O that was chosen at random, apart from its cell's others", "that_O_in_the_perfect_film": {"its_metals_(and_how_many_O_each_has)": "In at 2.18 Å (4 O), In at 2.19 Å (5 O), In at 2.22 Å (5 O), In at 2.32 Å (6 O)", "Bader_charge_e": -1.29, "electron's_potential_energy_over_the_mean_at_O_eV": -0.48, "atoms_within_3.5_Å_xyz": "O 0.00 0.00 0.00; In 0.80 -1.93 0.60; In 0.68 0.84 1.90; In 1.08 0.25 -1.93; In -1.83 1.06 -0.94; O -0.89 0.32 -2.69; O 1.90 -1.01 2.07; O 2.69 -0.92 -1.13; O 2.65 1.25 1.13; O -0.83 -2.47 1.82; O -2.71 1.48 0.95; O 1.81 2.19 -1.66; O -1.00 3.19 -0.75"}, "cell's_gap_eV": {"r²SCAN": 1.31, "HSE06": 2.28, "DD-PBE0": 3.02, "HISS": 3.21, "HSE06, relaxed": 2.39}, "calculated_static_permittivity_in_the_correction": 15.0, "charges": [{"charge": "+2", "starting_structures": "28, of which 5 went to another place or bonding", "has_settled_at_another_O_site": {"its_metals_(and_how_many_O_each_has)": "In at 2.12 Å (6 O), In at 2.13 Å (6 O), In at 2.23 Å (5 O), In at 2.39 Å (6 O)", "Bader_charge_e": -1.3, "electron's_potential_energy_over_the_mean_at_O_eV": 0.31}, "from_the_chosen_site_Å": 3.24, "film's_change": {"furthest_move": "O by 3.01 Å", "move_over_0.5_Å": "3 O, 5 In and 1 Ga", "bonds_broken": "5 In–O and 1 Ga–O", "bonds_made": "6 In–O and 1 Ga–O"}, "atoms_within_3.5_Å_xyz": "O -0.87 -1.33 -1.46; In 1.13 1.97 0.28; In 0.86 -0.37 -2.10; O -0.23 1.56 1.79; In -0.85 -0.44 2.30; O -2.52 0.31 1.07; O -0.46 -2.30 1.49; O 1.62 1.62 -1.68; In -2.80 -0.77 -0.75; O 2.52 -1.23 -1.11; O 2.70 1.04 1.27; O -0.57 3.07 -0.62; In -2.07 2.30 0.77", "formation_energy_eV": {"r²SCAN": 2.35, "HSE06": 2.44, "DD-PBE0": 3.1, "HISS": 3.45, "HSE06, relaxed": 2.58}, "of_which_the_images'_correction_in_r²SCAN_eV": 0.33, "a_lower_form_one_hop_away": {"hop": "the vacancy moves", "barrier_in_r²SCAN_eV": 0.5, "formation_energy_eV": {"r²SCAN": 2.01, "HSE06": 2.21, "DD-PBE0": 2.88, "HISS": 3.42, "HSE06, relaxed": 2.31}}, "formation_energy_at_the_chosen_site,_before_it_settles_eV": {"r²SCAN": 3.12, "HSE06": 3.18, "DD-PBE0": 3.85, "HISS": 4.2, "HSE06, relaxed": 3.31}}, {"charge": "+1", "starting_structures": "8, of which 3 gave electrons to the conduction band", "trapped_electrons": {"of_the_highest_filled_level": "In with 4 O has 25% (and gains 0.36 e), In with 4 O has 10% (and gains 0.17 e), In with 5 O has 7% (and gains 0.13 e)", "closest_of_those_metals": "In–In at 3.33 Å, against 3.18 in the perfect film"}, "film's_change": {"furthest_move": "In by 1.29 Å", "move_over_0.5_Å": "3 In and 1 Ga", "bonds_broken": "2 In–O and 1 Ga–O", "bonds_made": "3 In–O"}, "trapped_electrons'_Kohn–Sham_level_eV": {"r²SCAN": -0.42, "HSE06": -0.82, "DD-PBE0": -1.49, "HISS": -1.29, "HSE06, relaxed": -0.83}, "formation_energy_eV": {"r²SCAN": 3.96, "HSE06": 3.83, "DD-PBE0": 4.16, "HISS": 4.36, "HSE06, relaxed": 3.91}, "of_which_the_images'_correction_in_r²SCAN_eV": 0.09}, {"charge": "0", "starting_structures": "35, of which 6 gave electrons to the conduction band", "trapped_electrons": {"of_the_highest_filled_level": "In with 3 O has 21% (and gains 0.63 e), In with 4 O has 15% (and gains 0.41 e)", "closest_of_those_metals": "In–In at 2.87 Å, against 3.35 in the perfect film"}, "film's_change": {"furthest_move": "O by 1.38 Å", "move_over_0.5_Å": "2 O and 1 In", "bonds_broken": "2 In–O and 1 Ga–O", "bonds_made": "5 In–O"}, "atoms_within_3.5_Å_xyz": "In 0.52 -1.69 0.36; O -1.40 1.13 1.00; In 1.04 -0.04 -1.92; In 0.45 0.90 2.08; In -1.87 1.16 -1.02; O 1.67 -0.93 2.01; O -0.94 0.32 -2.69; O 2.40 1.35 1.17; O 1.67 2.02 -1.76; O -0.87 -2.45 1.80; O 2.93 -0.88 -1.19; O -0.92 3.27 -0.80", "trapped_electrons'_Kohn–Sham_level_eV": {"r²SCAN": -0.61, "HSE06": -1.13, "DD-PBE0": -1.81, "HISS": -1.62, "HSE06, relaxed": -1.24}, "formation_energy_eV": {"r²SCAN": 3.62, "HSE06": 3.31, "DD-PBE0": 3.34, "HISS": 3.64, "HSE06, relaxed": 3.31}, "a_lower_form_one_hop_away": {"hop": "the vacancy moves", "barrier_in_r²SCAN_eV": 0.84, "formation_energy_eV": {"r²SCAN": 2.51, "HSE06": 2.37, "DD-PBE0": 2.39, "HISS": 2.87, "HSE06, relaxed": 2.35}}}], "level_(+2/0)_from_the_conduction_edge_eV": {"r²SCAN": 0.64, "HSE06": 0.44, "DD-PBE0": 0.12, "HISS": 0.1, "HSE06, relaxed": 0.36}, "that_level_with_the_lower_forms_one_hop_away_eV": {"r²SCAN": 0.25, "HSE06": 0.08, "DD-PBE0": -0.24, "HISS": -0.27, "HSE06, relaxed": 0.02}, "stable_charge_at_the_conduction_edge,_before_any_hop": {"r²SCAN": "+2", "HSE06": "+2", "DD-PBE0": "+2", "HISS": "+2", "HSE06, relaxed": "+2"}, "those_methods_agree_on_it": true, "levels_with_every_charge_at_the_chosen_site_eV": {"(+2/0)": {"r²SCAN": 0.25, "HSE06": 0.07, "DD-PBE0": -0.25, "HISS": -0.28, "HSE06, relaxed": 0.0}, "(+2/+1)": {"r²SCAN": 0.85, "HSE06": 0.64, "DD-PBE0": 0.32, "HISS": 0.16, "HSE06, relaxed": 0.6}, "(+1/0)": {"r²SCAN": -0.34, "HSE06": -0.51, "DD-PBE0": -0.82, "HISS": -0.71, "HSE06, relaxed": -0.6}}, "correlation_energy_U_there,_the_second_electron's_level_less_the_first's_eV": {"r²SCAN": -1.19, "HSE06": -1.15, "DD-PBE0": -1.14, "HISS": -0.88, "HSE06, relaxed": -1.2}, "notes": ["At charge +2, the film doesn't go back once the defect is undone, but in r²SCAN stays 0.09 eV over where it began.", "At charge +1, in r²SCAN, the highest filled level lies over the conduction edge or within 0.6 eV of it, so in a larger cell the band may take its electrons.", "In DD-PBE0 and HISS, the other charge is the stable one after that hop."], "note_on_the_runs": "A run of rough relaxations has up to four, with the time of all and the steps of the longest.", "run_times": ["rough r²SCAN relaxations of a search, in our DFT code, 31 runs (179 to 180 atoms): 44 to 881 s each on 8 vCPUs (AMD EPYC, Intel Xeon).", "relaxations with a learned potential, and not DFT, 2 runs (179 atoms): 8 to 12 s each on one shared H100.", "rough r²SCAN relaxations of a search, in our DFT code, 29 runs (179 to 180 atoms): 156 to 1,865 s each on 4 vCPUs (AMD EPYC, Intel Xeon).", "r²SCAN relaxation and single point, in our DFT code, 7 runs (179 to 180 atoms): 196 to 563 s each on 8 vCPUs (AMD EPYC, Intel Xeon).", "single points in HSE06, DD-PBE0, HISS, with the search for lower states, in our DFT code, 3 runs (179 atoms): 44 to 45 s each on one H100.", "HSE06 relaxation and single point, in our DFT code, 3 runs (179 atoms): 24 to 25 s each on one H100.", "single points in HSE06, DD-PBE0, HISS, with the search for lower states, in our DFT code, 2 runs (179 to 180 atoms): 1,654 to 5,169 s each on 16 vCPUs (AMD EPYC, Intel Xeon).", "HSE06 relaxation and single point, in our DFT code, 2 runs (179 to 180 atoms): 451 to 2,821 s each on 16 vCPUs (AMD EPYC).", "the molecule O₂ in each method, in our DFT code (2 atoms): 43 s on one H200.", "r²SCAN force constants by finite differences, in our DFT code (180 atoms): 203 s on 8 vCPUs (AMD EPYC).", "single points in r²SCAN, HSE06, DD-PBE0, HISS, with the search for lower states, in our DFT code (180 atoms): 11,593 s on 32 vCPUs (Intel Xeon).", "single points in HSE06, with the search for lower states, in our DFT code (180 atoms): 43 s on one H100."]}